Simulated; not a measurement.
{"formula": "VO(S2O7)(SO4)", "space_group": "P-1", "property": "surface energy and band edges", "of": {"face": "(0 0 1)", "termination": "O, with 2 O at 1.05 Å beneath it as cut"}, "method": {"name": "r²SCAN+rVV10 on a slab, with HSE06 for the band edges that are marked so", "program": "dft", "known_error": "Magnets with a gap are untested, and on ten faces of other crystals ionisation energies were on average 0.8 eV too low in r²SCAN and 0.4 eV off in HSE06, and up to 1.7 and 1.1 too low."}, "notes": ["The slab was started in the crystal's magnetic order, and no other was tried at the face.", "Layers, chains or molecules can stay where the learned potential left them, with forces under the limit, so the outer atoms' moves are unsure.", "The cut isn't flat, but goes round some atoms.", "The cut breaks no bond between nearest neighbours.", "The slab's atoms weren't shaken in DFT, so any distortion that orders the orbitals at the face may have been missed. In our tests with a U on six faces whose ions have a choice of orbitals, shaking lowered two surface energies, by 12 and 23%.", "The slab is bare and stoichiometric. A learned potential (PET-OMat) chose its cut and starting positions, from which r²SCAN+rVV10 relaxed it, with its middle held. A reconstruction may have been missed.", "The remaining notes are on the crystal's structure and ground state.", "By the formula's charges, its anions' p bands have holes, which r²SCAN+rVV10 tends to spread too far. A real crystal would probably trap those, on single anions or between two, and so have a wider gap.", "r²SCAN+rVV10 can choose the wrong magnetic order, or give one to a crystal that really has none."], "caution": "Some of these results are doubtful; see the notes after them.", "structure": {"cell": {"a": 5.075, "b": 8.559, "c": 9.418, "alpha": 83.07, "beta": 82.68, "gamma": 87.74}, "sites": [["V", "2i", 0.2384, 0.2739, 0.194], ["S", "2i", 0.1492, 0.2106, 0.7387], ["S", "2i", 0.2258, 0.6936, 0.0361], ["S", "2i", 0.305, 0.7132, 0.6111], ["O", "2i", 0.1091, 0.2058, 0.5924], ["O", "2i", -0.017, 0.244, 0.051], ["O", "2i", 0.0465, 0.6439, 0.6956], ["O", "2i", 0.1687, 0.7737, 0.1797], ["O", "2i", 0.2308, 0.5258, 0.0691], ["O", "2i", 0.2345, 0.1002, 0.2612], ["O", "2i", 0.2779, 0.3447, 0.7747], ["O", "2i", 0.2962, 0.8817, 0.5995], ["O", "2i", 0.2525, 0.0645, 0.8092], ["O", "2i", 0.362, 0.6386, 0.483], ["O", "2i", 0.4839, 0.7595, 0.9755], ["O", "2i", 0.4948, 0.3526, 0.2824]], "relaxed_in": "r²SCAN+rVV10", "starting_structure": "a calculated one from the Alexandria database", "slab": {"atoms": 96, "thickness_A": 27.8, "surface_cell": {"a": 5.08, "b": 8.56, "gamma": 87.7}}}, "values": {"surface_energy_J_per_m2": 0.12, "ionisation_energy_eV": 9.27, "electron_affinity_eV": 9.04, "ionisation_energy_hse06_eV": 9.95, "electron_affinity_hse06_eV": 9.13, "gap_at_face_eV": 0.23, "tensile_surface_stress_averaged_over_directions_N_per_m": 0.2, "outer_atoms_move_out_from_slab_middle_A": {"O": -0.08}}, "ground_state": {"method": "r²SCAN+rVV10", "program": "dft", "energy_above_hull_meV_per_atom": 50, "magnetic_order": "ferromagnetic", "kind_of_order_is_decided_in_this_method": false}, "notes_on_the_results": {"notes": ["The electron affinity lies outside the usual range, so it may be wrong.", "The remaining notes are on the crystal's structure and ground state.", "The crystal's relaxation moved far from the starting structure.", "The magnetic order is undecided, since the lowest states are too close to rank with confidence.", "The gap depends on the order: in r²SCAN+rVV10 and on the same k-points, another state, with opposed spins and no net moment, has a gap that is 0.06 eV wider."]}, "run_times": {"this_property": ["The learned potential PET-OMat, first guess at the structure, which DFT may not use (32 atoms): 21 s on 4 vCPUs (AMD EPYC).", "The learned potential PET-OMat, screening and relaxations of candidate slabs, 4 runs: from 2.0 min (at most 96 atoms, 1 face) to 14 min (at most 96 atoms, 12 faces) on 16 vCPUs (AMD EPYC), summing to 29 min.", "r²SCAN+rVV10 relaxation in a fixed cell, 9 runs (spin-polarised, cell with vacuum): from 88 s (64 atoms, 15 k-points, 9 steps) to 8.5 min (96 atoms, 24 k-points, 16 steps) on 16 vCPUs, summing to 37 min.", "r²SCAN+rVV10 single point, 15 runs (spin-polarised): from 19 s (32 atoms, 72 k-points) to 4.5 min (32 atoms, 605 k-points) on 16 vCPUs, summing to 21 min.", "r²SCAN+rVV10 single point with band energies, 6 runs (spin-polarised): from 7 s (32 atoms, 20 k-points, bands at 1 k-point) to 10 min (96 atoms, 24 k-points, bands at 29 k-points, cell with vacuum) on 16 vCPUs, summing to 21 min.", "HSE06 single point with band energies, 2 runs (32 atoms, 20 k-points, spin-polarised): 52 s (bands at 4 k-points) and 71 s (bands at 14 k-points) on 16 vCPUs (AMD EPYC).", "PBEsol+U single point (32 atoms, 8 k-points, spin-polarised): 13 s on 4 vCPUs (AMD EPYC).", "HSE06 single point, 5 runs (spin-polarised): from 43 s (32 atoms, 20 k-points) to 8.0 min (64 atoms, 8 k-points, cell with vacuum) on 16 vCPUs (AMD EPYC), summing to 21 min.", "Together these used 35 vCPU-hours.", "These runs were for 4 cuts of its faces together."]}}